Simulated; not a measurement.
{"property": "hyperfine couplings of a paramagnetic defect, as ESR and ENDOR would see them", "host": "Hf₀.₅Zr₀.₅O₂ in hafnia's polar orthorhombic form, with Hf and Zr in alternate (001) planes", "formula": "HfZrO4", "defect": "C on a site of O next to La on a site of Zr", "symbol": "C_O–La_Zr", "charge": 0, "spin_S": "1/2", "lies_on": "site 1 of O's 4 kinds (1 Hf and 2 Zr at a mean 2.11 Å in the crystal)", "method": "Every coupling is calculated by DFT, and not measured, in the plane-wave PAW program VASP 6.6.1 (a patched build), with the tensors as in Szász, Hornos, Marsman and Gali (Phys. Rev. B 88, 075202). Each is under its method's name: the screened hybrid HSE06; DD-PBE0, an unscreened hybrid with a share of 1/ε∞ = 0.205 of exact exchange (with ε∞ from r²SCAN in our DFT code); the meta-GGA r²SCAN; or the GGA PBEsol. With less exact exchange a trapped carrier tends to spread further. The cell has 144 sites, on r²SCAN's lattice from our DFT code, with the Γ point alone, a cutoff of 400 eV and the PAW files C, Hf_sv, La_GW, O and Zr_sv_GW. The starting structure and the spin came from an earlier search over sites, shapes and spins, in r²SCAN and HSE06 in our DFT code. HSE06 relaxed it at that spin, aiming at forces under 0.05 eV/Å. Each method was then made self-consistent at that one structure and spin, from HSE06's orbitals. The contact term includes VASP's perturbative term for the core's polarisation at C and O, which VASP finds with a GGA's potential in every method. It leaves out the frozen core's polarisation at Hf, La and Zr. No quadrupole coupling is given for La and Hf, as the field gradient there depends too much on the PAW file or on spin–orbit coupling. The calculation is scalar-relativistic, with no spin–orbit coupling, and so has no g shift and no orbital term. It has no vibrations either. Nuclear spins, moments and abundances are from EasySpin's table, after Stone (IAEA INDC(NDS)-0658 and 0650).", "lab_check": "For nuclei other than transition-metal guests' own, the method passed its check against 73 measured couplings of 45 centres: HSE06's median error in a coupling's size was 7%, with 65 within 30%. DD-PBE0's was 7%, r²SCAN's 10% and PBEsol's 19%. HSE06's median error in 16 measured quadrupole couplings' sizes was 8%, and 58 of 71 centres had the point group of their source's model. Signs weren't checked, and many of the measured values were read from abstracts or from others' tables. Another 8 measured centres have no finished calculation.", "known_error": "In tests in HSE06 on a few centres, the largest coupling of the atom with the most spin changed by up to 7% in a cell twice as large (5 centres, in SiC, AlN, Si₃N₄ and HfO₂), by up to 3% with a higher cutoff and finer grids (9 centres), and by under 1% when relaxed further (10). In the first two of those tests, weaker couplings changed by up to 11% and 6%. All of those were at the Γ point. For five more centres in smaller cells of InGaZnO₄, In₂O₃ and ZnO, three of them at a mean-value point, the higher cutoff and finer grids changed none by over 4%. In narrower gaps the spin reaches further, and the errors are larger: for Se⁺ in Si, in PBEsol, 512 sites on a mesh changed the nearest Si's coupling by about 20%, and a weaker one by over a factor of two. Each PAW file was tested on a few small radicals or free ions, against all-electron X2C in PySCF in the same functional, with the coupling's operator by our own code. Each isotope below has VASP's error in a for the worst test with s-like spin, and for the worst with pure p or d spin, whose a comes from polarisation alone, where there was such a test. Those errors are percentages of the all-electron HSE06 value, and a positive one lies on the side away from zero. With p or d spin, much of r²SCAN's and PBEsol's difference from HSE06 in a is this error in the core's treatment, so b and the atoms' spins compare the functionals more fairly. The field gradients weren't tested in that way. Quadrupole couplings of B, Zn, Ga, Ge and In may be somewhat off. Searching 61 defects again, with three times the random moves, found a lower state at 7 of their 183 stable charges (4%).", "definitions": "Couplings are for H = S·A·I, with the state's whole spin S, and include the sign of the isotope's magnetic moment. The isotropic part a is the contact term. The axial part b is half of the dipolar principal value of largest size, so an axial tensor has a + 2b along its axis and a − b across it. At g = 2, 28.0 MHz splits a line by 1 mT. Vzz is the electric field gradient's principal value of largest size, and η is |Vxx − Vyy|/|Vzz|. In the methods other than HSE06, b and Vzz are from the principal values whose axes lie nearest to HSE06's. An atom's spin is the net spin, in electrons, of all the space that is nearer to it than to any other atom, so a vacancy's is shared among its neighbours. The parts by angular momentum are those within its PAW sphere, which misses much of a diffuse orbital and can take in some of a neighbour's. Places are in Å from the defect's middle. They and the axes are in the Cartesian frame of the primitive cell below. A small v is a vacancy.", "notes": ["A small a of Zr is rough, and wasn't used in finding the point group. The couplings were calculated with VASP's fine grid doubled. "], "structure_in_HSE06": {"in_words": "One C lies 0.79 Å from a 3-fold site of O, with 1 O at 1.44 Å, 1 Hf at 2.16 Å, 2 Zr at 2.18 to 2.88 Å and 1 La at 2.53 Å. One La lies on a 7-fold site of Zr, with 7 O at 2.33 to 2.97 Å and 1 C at 2.53 Å. Those two atoms are 2.53 Å apart. Of the host's other atoms, these have drawn together: Zr–O from 3.23 to 2.45 Å.", "atoms_as_element_x_y_z_spin": ["C 0.45 -1.12 -0.37 0.69", "La -0.45 1.12 0.37 0.02", "O 0.96 -2.39 -0.81 0.09", "Hf -0.36 -1.37 -2.37 0.00", "Zr 2.36 -1.18 0.67 0.01", "O 0.90 2.44 1.73 0.00", "O -2.47 0.24 -0.46 0.00", "O -1.24 0.25 2.43 0.01", "O 1.09 2.45 -0.98 0.00", "O -1.73 2.77 -0.95 0.00", "O -1.86 2.71 1.72 0.00", "O -1.66 -2.42 -0.97 0.03", "O 0.86 -2.77 1.73 0.02", "O 2.84 0.43 -0.42 0.03", "O 1.42 -0.30 -2.94 0.02", "Zr -0.62 -3.67 0.43 0.02", "O 1.39 -0.24 2.27 0.00"]}, "spin_on_all_atoms_by_element": {"HSE06": {"C": 0.69, "Hf": 0.01, "La": 0.02, "O": 0.25, "Zr": 0.03}, "DD-PBE0": {"C": 0.68, "Hf": 0.01, "La": 0.02, "O": 0.25, "Zr": 0.04}, "r²SCAN": {"C": 0.68, "Hf": 0.01, "La": 0.02, "O": 0.25, "Zr": 0.03}, "PBEsol": {"C": 0.62, "Hf": 0.02, "La": 0.03, "O": 0.28, "Zr": 0.05}}, "isotopes": {"¹³C": {"I": "1/2", "γ/2π_MHz/T": 10.708, "natural_abundance_percent": 1.07, "tests_on_radicals": {"with s-like spin": {"all_electron_a_in_HSE06_MHz": 288, "VASP's_error_percent": {"HSE06": 1, "r²SCAN": 9, "PBEsol": 5}}, "with pure p spin": {"all_electron_a_in_HSE06_MHz": 83.2, "VASP's_error_percent": {"HSE06": 5, "r²SCAN": 40, "PBEsol": 19}}, "VASP's_error_in_b_in_HSE06_percent": 3}}, "¹³⁹La": {"I": "7/2", "γ/2π_MHz/T": 6.061, "Q_barn": 0.2, "natural_abundance_percent": 99.91, "tests_on_radicals": {"with pure d spin": "none", "with s-like spin": {"all_electron_a_in_HSE06_MHz": 2920, "VASP's_error_percent": {"HSE06": -8, "r²SCAN": -11, "PBEsol": -17}}, "VASP's_error_in_b_in_HSE06_percent": -2}}, "¹⁷O": {"I": "5/2", "γ/2π_MHz/T": -5.774, "Q_barn": -0.0256, "natural_abundance_percent": 0.038, "tests_on_radicals": {"with s-like spin": {"all_electron_a_in_HSE06_MHz": -275, "VASP's_error_percent": {"HSE06": 3, "r²SCAN": 15, "PBEsol": 6}}, "with pure p spin": {"all_electron_a_in_HSE06_MHz": -58.8, "VASP's_error_percent": {"HSE06": 5, "r²SCAN": 69, "PBEsol": 19}}, "VASP's_error_in_b_in_HSE06_percent": 2}}, "⁹¹Zr": {"I": "5/2", "γ/2π_MHz/T": -3.975, "Q_barn": -0.176, "natural_abundance_percent": 11.22, "tests_on_radicals": {"with pure d spin": {"all_electron_a_in_HSE06_MHz": 241, "VASP's_error_percent": {"HSE06": 16, "r²SCAN": 58}}, "with s-like spin": {"all_electron_a_in_HSE06_MHz": -255, "VASP's_error_percent": {"HSE06": -12, "r²SCAN": -9, "PBEsol": -10}}, "VASP's_error_in_b_in_HSE06_percent": 0}}, "¹⁷⁷Hf": {"I": "7/2", "γ/2π_MHz/T": 1.728, "Q_barn": 3.37, "natural_abundance_percent": 18.6, "tests_on_radicals": {"with pure d spin": "none", "with s-like spin": {"all_electron_a_in_HSE06_MHz": 511, "VASP's_error_percent": {"HSE06": 10, "r²SCAN": 10, "PBEsol": 12}}, "VASP's_error_in_b_in_HSE06_percent": -7}}}, "about_the_shells": "No symmetry was imposed on the runs. The approximate point group has those of the crystal's operations that keep the nearby atoms within 0.07 Å (0.2 Å in a flexible network, if its bonds match), and the main spins and their couplings within 15%, in HSE06 or on a mesh if one was run. Spins and tensors are averaged over it, since the supercell and its k-point often have less symmetry than the defect. Where they split like nuclei by more than that, the group found is too low. A shell is the nuclei of one element that lie about as far from the defect's middle and whose principal values match within about 5% of the largest, by symmetry or by chance. Its values are their mean, and its place, neighbours and axis are those of one of them. Only the defect's own atoms, those with the most spin and the most strongly coupled are given, and none that lies nearly as close to the defect's image in the next cell. The values are for one frozen structure, whose spin can be gathered on fewer atoms than ESR finds. A real centre that hops or tunnels between like distortions shows their average, and one on another of the host's sites may differ.", "approximate_point_group": "C1", "shells": [{"nucleus": "¹³C", "count": 1, "role": "the defect's own and the one with the most spin in HSE06", "place_Å": "0.45 -1.12 -0.37", "neighbours": "1 O at 1.44 Å, 1 Hf at 2.16 Å, 2 Zr at 2.18 to 2.88 Å and 1 La at 2.53 Å", "spin_on_each_atom": {"HSE06": 0.685, "DD-PBE0": 0.678, "r²SCAN": 0.679, "PBEsol": 0.621}, "spin_in_its_sphere_in_HSE06": {"s": 0.02, "p": 0.336}, "isotropic_a_MHz": {"HSE06": 63.5, "DD-PBE0": 60.4, "r²SCAN": 125, "PBEsol": 48.5}, "core's_part_of_a_in_HSE06_MHz": -71.3, "axial_b_MHz": {"HSE06": 62.2, "DD-PBE0": 61.7, "r²SCAN": 64.3, "PBEsol": 55.7}, "principal_values_in_HSE06_MHz": [188, 4.26, -1.72], "axis_of_b_in_HSE06": "0.75 0.42 -0.52"}, {"nucleus": "¹³⁹La", "count": 1, "role": "the defect's own", "place_Å": "-0.45 1.12 0.37", "from_the_nearest_atom_with_the_most_spin_Å": 2.53, "neighbours": "7 O at 2.33 to 2.97 Å and 1 C at 2.53 Å", "spin_on_each_atom": {"HSE06": 0.022, "DD-PBE0": 0.022, "r²SCAN": 0.02, "PBEsol": 0.029}, "spin_in_its_sphere_in_HSE06": {"p": 0.001, "d": 0.008, "f": 0.004}, "isotropic_a_MHz": {"HSE06": -36.0, "DD-PBE0": -35.2, "r²SCAN": -44.5, "PBEsol": -27.3}, "axial_b_MHz": {"HSE06": 7.26, "DD-PBE0": 7.31, "r²SCAN": 7.78, "PBEsol": 7.49}, "principal_values_in_HSE06_MHz": [-45.9, -40.6, -21.4], "axis_of_b_in_HSE06": "0.61 0.61 -0.50"}, {"nucleus": "¹⁷O", "count": 1, "place_Å": "0.96 -2.39 -0.81", "from_the_nearest_atom_with_the_most_spin_Å": 1.44, "neighbours": "1 C at 1.44 Å, 2 Hf at 2.28 to 2.37 Å and 2 Zr at 2.37 to 2.38 Å", "spin_on_each_atom": {"HSE06": 0.093, "DD-PBE0": 0.094, "r²SCAN": 0.093, "PBEsol": 0.096}, "spin_in_its_sphere_in_HSE06": {"s": 0.002, "p": 0.062}, "isotropic_a_MHz": {"HSE06": -10.4, "DD-PBE0": -9.38, "r²SCAN": -21.4, "PBEsol": -3.62}, "core's_part_of_a_in_HSE06_MHz": 11.8, "axial_b_MHz": {"HSE06": -15.3, "DD-PBE0": -15.3, "r²SCAN": -14.1, "PBEsol": -15.0}, "principal_values_in_HSE06_MHz": [-41.0, 5.9, 4.03], "axis_of_b_in_HSE06": "0.72 0.47 -0.51", "quadrupole_coupling_eQVzz/h_MHz": {"HSE06": -6.94, "DD-PBE0": -6.89, "r²SCAN": -6.96, "PBEsol": -6.38}, "η_in_HSE06": 0.31}, {"nucleus": "¹⁷O", "count": 1, "place_Å": "-1.66 -2.42 -0.97", "from_the_nearest_atom_with_the_most_spin_Å": 2.55, "neighbours": "2 Hf at 2.15 to 2.18 Å and 2 Zr at 2.15 to 2.36 Å", "spin_on_each_atom": {"HSE06": 0.033, "DD-PBE0": 0.034, "r²SCAN": 0.035, "PBEsol": 0.039}, "spin_in_its_sphere_in_HSE06": {"s": 0.002, "p": 0.023}, "isotropic_a_MHz": {"HSE06": -18.9, "DD-PBE0": -18.6, "r²SCAN": -20.6, "PBEsol": -16.9}, "core's_part_of_a_in_HSE06_MHz": 3.77, "axial_b_MHz": {"HSE06": -5.0, "DD-PBE0": -5.09, "r²SCAN": -5.44, "PBEsol": -5.61}, "principal_values_in_HSE06_MHz": [-28.9, -14.0, -13.8], "axis_of_b_in_HSE06": "0.62 0.66 0.44", "quadrupole_coupling_eQVzz/h_MHz": {"HSE06": -1.25, "DD-PBE0": -1.25, "r²SCAN": -1.26, "PBEsol": -1.21}, "η_in_HSE06": 0.9}, {"nucleus": "⁹¹Zr", "count": 1, "place_Å": "2.36 -1.18 0.67", "from_the_nearest_atom_with_the_most_spin_Å": 2.18, "neighbours": "7 O at 2.00 to 2.45 Å and 1 C at 2.18 Å", "spin_on_each_atom": {"HSE06": 0.012, "DD-PBE0": 0.013, "r²SCAN": 0.011, "PBEsol": 0.015}, "spin_in_its_sphere_in_HSE06": {"s": 0.002, "p": 0.002, "d": 0.005, "f": 0.001}, "isotropic_a_MHz": {"HSE06": -8.59, "DD-PBE0": -8.38, "r²SCAN": -7.9, "PBEsol": -8.95}, "axial_b_MHz": {"HSE06": -4.19, "DD-PBE0": -4.21, "r²SCAN": -4.44, "PBEsol": -4.36}, "principal_values_in_HSE06_MHz": [-17.0, -5.42, -3.4], "axis_of_b_in_HSE06": "0.58 -0.43 0.69", "quadrupole_coupling_eQVzz/h_MHz": {"HSE06": 75.7, "DD-PBE0": 75.5, "r²SCAN": 73.3, "PBEsol": 74.1}, "η_in_HSE06": 0.57}, {"nucleus": "¹⁷O", "count": 1, "place_Å": "2.84 0.43 -0.42", "from_the_nearest_atom_with_the_most_spin_Å": 2.85, "neighbours": "2 Zr at 2.00 to 2.20 Å and 1 Hf at 2.10 Å", "spin_on_each_atom": {"HSE06": 0.026, "DD-PBE0": 0.026, "r²SCAN": 0.026, "PBEsol": 0.029}, "spin_in_its_sphere_in_HSE06": {"s": 0.001, "p": 0.015}, "isotropic_a_MHz": {"HSE06": -9.53, "DD-PBE0": -9.33, "r²SCAN": -11.0, "PBEsol": -8.44}, "core's_part_of_a_in_HSE06_MHz": 2.45, "axial_b_MHz": {"HSE06": -3.32, "DD-PBE0": -3.36, "r²SCAN": -3.57, "PBEsol": -3.53}, "principal_values_in_HSE06_MHz": [-16.2, -6.33, -6.11], "axis_of_b_in_HSE06": "0.95 0.14 0.28", "quadrupole_coupling_eQVzz/h_MHz": {"HSE06": 0.98, "DD-PBE0": 0.96, "r²SCAN": 0.91, "PBEsol": 0.9}, "η_in_HSE06": 0.79}, {"nucleus": "¹⁷O", "count": 1, "place_Å": "1.42 -0.30 -2.94", "from_the_nearest_atom_with_the_most_spin_Å": 2.86, "neighbours": "2 Hf at 2.05 to 2.15 Å and 1 Zr at 2.14 Å", "spin_on_each_atom": {"HSE06": 0.022, "DD-PBE0": 0.022, "r²SCAN": 0.022, "PBEsol": 0.024}, "spin_in_its_sphere_in_HSE06": {"s": 0.001, "p": 0.014}, "isotropic_a_MHz": {"HSE06": -9.81, "DD-PBE0": -9.61, "r²SCAN": -11.1, "PBEsol": -8.64}, "core's_part_of_a_in_HSE06_MHz": 2.23, "axial_b_MHz": {"HSE06": -3.07, "DD-PBE0": -3.11, "r²SCAN": -3.35, "PBEsol": -3.28}, "principal_values_in_HSE06_MHz": [-15.9, -6.78, -6.7], "axis_of_b_in_HSE06": "-0.28 -0.04 0.96", "quadrupole_coupling_eQVzz/h_MHz": {"HSE06": 2.16, "DD-PBE0": 2.11, "r²SCAN": 2.0, "PBEsol": 1.87}, "η_in_HSE06": 0.23}, {"nucleus": "¹⁷⁷Hf", "count": 1, "place_Å": "-0.36 -1.37 -2.37", "from_the_nearest_atom_with_the_most_spin_Å": 2.16, "neighbours": "6 O at 1.99 to 2.28 Å and 1 C at 2.16 Å", "spin_on_each_atom": {"HSE06": -0.003, "DD-PBE0": -0.003, "r²SCAN": -0.005, "PBEsol": -0.001}, "spin_in_its_sphere_in_HSE06": {"d": -0.005}, "isotropic_a_MHz": {"HSE06": -12.8, "DD-PBE0": -12.5, "r²SCAN": -16.9, "PBEsol": -11.8}, "axial_b_MHz": {"HSE06": 0.57, "DD-PBE0": 0.56, "r²SCAN": 0.54, "PBEsol": 0.45}, "principal_values_in_HSE06_MHz": [-13.7, -12.9, -11.6], "axis_of_b_in_HSE06": "0.75 0.21 0.62"}], "agreement_between_methods": {"about": "Each is against HSE06. The overlap is 1 − Σ|s − s′|/Σ(|s| + |s′|) over all atoms, and is 1 where their spins are the same. The counts and the mean are over the shells above that have a principal value of 5 MHz or more in HSE06, and the mean is of the changes' sizes, in the principal value whose axis lies nearest to that of HSE06's largest. DD-PBE0 has nearly HSE06's share of exact exchange in this host, so their agreement is little test.", "DD-PBE0": {"overlap_of_the_atoms'_spins": 0.99, "shells_with_the_same_sign_of_a": "8 of 8", "same_strongest_shell": true, "mean_change_in_the_largest_principal_value_percent": 1}, "r²SCAN": {"overlap_of_the_atoms'_spins": 0.99, "shells_with_the_same_sign_of_a": "8 of 8", "same_strongest_shell": true, "mean_change_in_the_largest_principal_value_percent": 18}, "PBEsol": {"overlap_of_the_atoms'_spins": 0.94, "shells_with_the_same_sign_of_a": "8 of 8", "same_strongest_shell": true, "mean_change_in_the_largest_principal_value_percent": 10}}, "host_crystal": {"space_group": "Pc", "primitive_cell_Å": ["0.0000 5.0511 0.0000", "-0.0077 0.0000 5.0781", "5.2654 0.0000 -0.0080"], "supercell_matrix": [[-2, 1, -1], [1, -2, -1], [-1, -2, 1]], "nearest_image_Å": 12.5}, "run_times": ["a rough start in PBEsol or PBEsol+U, an HSE06 relaxation, and the couplings in HSE06 and then in the three other methods, in VASP (144 atoms): 15,563 s on 16 vCPUs (Intel Xeon)."]}